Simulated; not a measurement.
{"formula": "KAc(NH2)4", "space_group": "C2/c", "property": "refractive index and optical absorption", "method": {"name": "r²SCAN by independent particles, moved to HSE06's gap, without excitons, local fields, phonons or spin–orbit coupling", "program": "dft", "known_error": "In our tests on 54 crystals with direct gaps over 1.2 eV, it missed the refractive index measured below the gap by 3% on average, while Abbe numbers were about a quarter too high, and absorption near the edge was often only half the measured."}, "notes": ["The onsets share the error of HSE06's gap. In our tests on 150 semiconductors to which it gave 1 to 4 eV, HSE06 missed the measured gap by 0.3 eV on average, and was up to about 1 eV too narrow in ionic ones.", "The remaining notes are on the crystal's structure and ground state.", "The gap in r²SCAN is typically 20 to 30% too narrow, by our tests."], "values": {"refractive_index_at_long_wavelengths": 1.64, "electronic_permittivity": 2.67, "refractive_index_at_589_nm": 1.66, "refractive_index_at_589_nm_by_polarisation": {"at 48° from a": 1.64, "at 15° from c": 1.67, "along b": 1.69}, "birefringence_at_long_wavelengths": 0.039, "birefringence_at_589_nm": 0.051, "abbe_number": 31, "onset_of_direct_absorption_at_1_per_μm_eV": 4.13, "onset_above_band_gap_eV": 0.38, "onset_of_direct_absorption_at_10_per_μm_eV": 5.32, "direct_absorption_at_589_nm_per_μm": 0, "efficiency_of_an_ideal_solar_cell_0.5_μm_thick_by_direct_absorption_percent": 0.0}, "structure": {"cell": {"a": 7.516, "b": 17.43, "c": 6.501, "beta": 122.41}, "sites": [["K", "4e", 0, 0.1943, 0.25], ["Ac", "4e", 0, 0.4283, 0.25], ["N", "8f", 0.2343, 0.3244, 0.2289], ["N", "8f", 0.2264, 0.4491, 0.7259], ["H", "8f", 0.1125, 0.1691, 0.7201], ["H", "8f", 0.1259, 0.0279, 0.1894], ["H", "8f", 0.1677, 0.2999, 0.0602], ["H", "8f", 0.2298, 0.4144, 0.8549]], "relaxed_in": "r²SCAN", "starting_structure": "a guess, made by putting other elements into another crystal's structure, and relaxing or resizing it with learned potentials"}, "ground_state": {"method": "r²SCAN", "program": "dft", "energy_above_hull_meV_per_atom": 0, "magnetic_order": "none"}, "notes_on_the_results": {"notes": ["Every transition is moved up by 0.89 eV, which makes the least direct gap 3.79 eV, as in HSE06. The band gap in HSE06 is 3.75 eV, and without phonons nothing is absorbed between the two.", "The transition across r²SCAN's least direct gap, at Γ, is forbidden or nearly so: its Kane energy 2|p|²/m is under 0.01 eV. The first transition at that point whose mean Kane energy is 1 eV or more lies 0.33 eV higher.", "Direct absorption that is under 1 per μm, but can still matter in a thick piece, begins at the least direct gap of 3.79 eV.", "Some polarisation reaches 1 per μm at 4.11 eV, and at 4.57 eV all of them do, a spread of 0.46 eV. The first polarisation lies along b and the last nearly perpendicular to the bc plane, 90° apart.", "Up to 11 eV, the mean ε₂, smoothed by 0.1 eV, has peaks of 1.9 at 6.5 eV and 2.1 at 10.0 eV."]}, "run_times": {"this_property": ["HSE06 single point with band energies (28 atoms, 24 k-points, bands at 2 k-points): 56 s on 16 vCPUs (Intel Xeon).", "r²SCAN single point with independent-particle optics, 2 runs (28 atoms, 48 k-points): 26 s (1 k-point for the optics, 67 empty bands) and 11 min (104 empty bands, k·p interpolation between the k-points) on 4 vCPUs (Intel Xeon).", "Together these used 62 vCPU-minutes."]}}